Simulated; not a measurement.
{"formula": "Tl3MnSc3S8", "space_group": "R-3m", "property": "Bader charges", "method": {"name": "r²SCAN, with Bader's analysis of the density", "program": "our DFT code", "known_error": "In our tests on over 100 crystals, our DFT code's and VASP's mean charges of an element differed by 0.01 e in the median, and by about 0.3 e at most, in perchlorates, where our DFT code's match a calculation with all the electrons."}, "notes": ["Sites are numbered by element in the order of the structure's list, and are given only where an element's atoms differ by 0.05 e or more.", "A Bader charge is not an oxidation state: in a salt it's usually smaller, and in an alloy it also counts how the atoms share the space.", "Our own script averages the atoms' charges, and gives any maximum of the density on a bond between two like atoms of a non-metal or metalloid to those atoms.", "Electrons between the atoms, as in an electride, count as an atom's unless the density has a maximum there.", "The values leave out spin–orbit coupling.", "The remaining notes are on the crystal's structure and ground state.", "r²SCAN can give a metal moments that are too large, or that the real one lacks, and can choose the wrong order."], "caution": "The crystal's structure or ground state is in some doubt; see the notes after the results.", "values": {"mean_charges_e": {"Tl": 0.65, "Mn": 1.38, "Sc": 1.87, "S": -1.12}, "charges_of_unlike_sites_e": {"S1": -1.24, "S2": -1.07}, "mean_basin_volumes_Å3": {"Tl": 29.3, "Mn": 9.6, "Sc": 10.1, "S": 27.7}}, "structure": {"cell": {"a": 7.389, "c": 22.738}, "sites": [["Tl", "9d", 0.5, 0, 0.5], ["Mn", "3a", 0, 0, 0], ["Sc", "9e", 0.5, 0, 0], ["S", "6c", 0, 0, 0.2705], ["S", "18h", 0.156, 0.844, 0.0597]], "relaxed_in": "r²SCAN", "starting_structure": "a calculated one from the Alexandria database"}, "ground_state": {"method": "r²SCAN", "program": "our DFT code", "energy_above_hull_meV_per_atom": 42, "magnetic_order": "antiferromagnetic", "kind_of_order_is_decided_in_this_method": false}, "notes_on_the_results": {"notes": ["The basins leave out 3% of the cell, where the density is under 0.001 electrons per bohr³.", "The remaining notes are on the crystal's structure and ground state.", "The magnetic order is undecided, since the lowest states are too close to rank with confidence.", "The ground state's bands, in r²SCAN, touch or overlap only slightly, and that functional can close a real gap."]}, "run_times": {"this_property": ["Our DFT code, r²SCAN single point with Bader charges (30 atoms, 160 k-points, spin-polarised): 1.9 min on 16 vCPUs (Intel Xeon)."]}}